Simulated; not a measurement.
{"subject": "Diffusion of one Pt adatom at a B step (with a triangular microfacet) of Au(111)", "series": ["Adatoms at a B step (with a triangular microfacet) of Au(111), in which the adatom changes", "Pt adatoms at a B step (with a triangular microfacet) of metals' close-packed faces, in which the substrate's metal changes"], "substrate": "The cell has Au₉₆ and one adatom, in 11.60 × 13.60 Å at 90°, and is 25.6 Å high. It was cut from the fcc crystal (a = 4.101 Å in r²SCAN+rVV10), with close-packed rows along x, and its lowest 48 atoms are held. The slab is the vicinal (3 3 2) face, whose straight steps have no kinks and lie only five or six rows apart. The clean slab was relaxed in each semilocal method, also from one random shake, which found nothing lower by over 0.02 eV. No other reconstruction was tried, whatever the real face does.", "method": {"r²SCAN+rVV10": "Plane-wave PAW in the DFT code, with a cutoff of 570 eV (the middle of a smooth one), 3 × 3 k-points centred on Γ, Gaussian smearing of 0.15 eV extrapolated to zero, and a dipole correction. Sites and saddles were run without spin, unless a test of each found a lower magnetic state. Each site and saddle is converged to 0.03 eV/Å on DFT's own forces, and each saddle's DFT curvature along its path is negative or nearly zero, unless a doubt says otherwise. Forces had an SCF tolerance of 1e-6 eV an atom, which is looser than the default. Each energy had the default, and the program's search for lower electronic states.", "PBEsol": "Converged in the same way at its own lattice constant (-0.4%), with a cutoff of 420 eV. r²SCAN+rVV10's points didn't give its barriers, so it had a search of its own, from those paths.", "RPBE": "Converged in the same way at its own lattice constant (+2.4%), with a cutoff of 420 eV. Its points began at r²SCAN+rVV10's, and it had no search of its own for other sites or paths.", "search": "The learned potential PET-MAD-S v1.6.0, corrected to this case's 34 r²SCAN+rVV10 points, proposed the structures. From 19 unlike places it found 6 sites and traced 4 paths between sites, and 3 exchanges with one surface atom, of which DFT followed the lowest if it came within about 0.6 eV of the hops. Every energy here is DFT's, but which sites a saddle joins, and the stability of each point in other directions, rest on that corrected potential.", "left_out": "The energies have no zero-point or thermal part, and no spin–orbit coupling. The cell is neutral, and the surface has no defects but those named."}, "known_errors": ["Against 5 measured barriers along steps, r²SCAN+rVV10's median error is 35% (0.27 eV), and against 10 measured Ehrlich–Schwoebel barriers it is 0.15 eV (120% of their mean size), with 0.68 eV the worst. PBEsol's are 39% and 136%, and RPBE's 30% and 98%. Always guessing the median measured value would err by 18% and 0.05 eV (44%), so both miss our marks. It was noticed afterwards that one measured descent probably counts from a trap at the step's brink. Counted so, r²SCAN+rVV10's median error falls to 0.10 eV (85%), which still misses. Real steps have kinks, at which descent can be easier. On flat faces, mostly of metals, r²SCAN+rVV10's barriers have a median error of 26% against 87 measurements, which misses our mark of 20%.", "Against 26 measured adsorption energies of metal atoms, nearly all on metals, r²SCAN+rVV10's median error is 26% (0.53 eV; always guessing the measured median gives 15%), and it binds too strongly in 21. That misses our mark of 10%.", "A harder search from other starts, begun on another potential, was made for 7 random cases of this sort (1 slower one had not ended, and may do worse). It changed none of 27 barriers by over 0.03 eV, and 1 more had a value in only one of the searches. Rearranged structures are only met by chance, and it met one over 0.1 eV below the usual search's lowest in none of those cases.", "In 4 random cases at steps, one more layer with a finer k-mesh and more vacuum changed barriers by a mean of 0.02 eV (4% of their mean size) and at most 0.05 eV, and adsorption energies by a mean of 0.01 eV (1% or less of their mean size) and at most 0.01 eV. It changed one case's Ehrlich–Schwoebel barriers by more, from +0.09 to -0.06 eV by a hop, and from -0.07 to -0.16 by exchange. Wider terraces weren't tried. "], "meanings": "An adsorption energy is from the clean slab and the free atom, and is negative where the atom binds. The terrace's hop runs along the step, between the first and second rows behind the edge's own. A barrier for descending counts from the lowest site at the brink, or from the terrace's if the brink has none. An Ehrlich–Schwoebel barrier is the descent's saddle less that of the terrace's hop. In an exchange the adatom takes the place of an atom of the edge, and pushes it out to the step's foot. Exchange on the terrace and along the foot isn't covered, though on some (100) faces it is the terrace's easier move.", "doubts": ["Some of these results are doubtful; see the notes after them."], "energies_eV": {"barrier for hopping on the terrace": {"r²SCAN+rVV10": 0.121, "PBEsol": 0.129, "RPBE": 0.132}, "barrier for hopping along the step's foot": {"r²SCAN+rVV10": 0.641, "PBEsol": 0.66, "RPBE": 0.507}, "barrier for descending by a hop": {"r²SCAN+rVV10": 0.785, "PBEsol": 0.774, "RPBE": 0.649}, "barrier for descending by exchange": {"r²SCAN+rVV10": 0.179, "PBEsol": 0.242, "RPBE": 0.195}, "adsorption energy at the step's foot": {"r²SCAN+rVV10": -5.047, "PBEsol": -5.274, "RPBE": -3.871}}, "not_found": ["The adsorption energy in the rearranged structure isn't given in r²SCAN+rVV10, as a structure that it uses has a whole endless row of the surface slid along, which only so small a cell allows."], "agreement_between_methods": ["The barrier for hopping along the step's foot spans 0.153 eV among these 3 methods, or 25% of their mean size.", "The adsorption energy at the step's foot spans 1.403 eV among these 3 methods, or 30% of their mean size.", "Of descent by a hop and descent by exchange, descent by exchange is lower in r²SCAN+rVV10, PBEsol and RPBE.", "They agree on the sign of each energy that more than one of them gives."], "rates_per_second": {"about": "At 25, 100, 250 and 400 °C, for crossing one copy of that saddle from the site that its barrier counts from, by transition-state theory with no tunnelling or recrossing. Every method takes r²SCAN+rVV10's prefactors, which treat the adatom alone, on a held slab, as a quantum harmonic oscillator. The prefactors haven't been checked against measurements, and an error of 0.1 eV in a barrier changes a rate 49-fold at 25 °C and 5.6-fold at 400 °C.", "hopping on the terrace": {"prefactor": "1.6e12, 1.6e12, 1.6e12, 1.6e12 (from vibrations of 1.5, 2.9 and 4.0 THz at the site, and 2.8 and 4.0 THz across the saddle)", "note": "The barrier is under 3 kT from 250 °C in r²SCAN+rVV10, PBEsol and RPBE. The motion is then no longer by separate hops, and the rate is only a scale.", "r²SCAN+rVV10": "1.4e10, 3.7e10, 1.1e11, 2.0e11", "PBEsol": "1.0e10, 2.9e10, 9.1e10, 1.7e11", "RPBE": "9.3e9, 2.6e10, 8.5e10, 1.6e11", "fastest_over_slowest": "1.5, 1.4, 1.3, 1.2"}, "hopping along the step's foot": {"prefactor": "1.9e12, 1.9e12, 1.9e12, 1.9e12 (from vibrations of 2.1, 3.2 and 3.7 THz at the site, and 3.4 and 3.8 THz across the saddle)", "r²SCAN+rVV10": "2.8e1, 4.2e3, 1.3e6, 3.1e7", "PBEsol": "1.3e1, 2.3e3, 8.4e5, 2.2e7", "RPBE": "5.2e3, 2.7e5, 2.5e7, 3.1e8", "fastest_over_slowest": "3.9e2, 1.2e2, 30, 14"}, "descending by a hop": {"prefactor": "2.1e12, 2.1e12, 2.1e12, 2.1e12 (from vibrations of 2.6, 2.6 and 4.1 THz at the site, and 3.3 and 4.0 THz across the saddle)", "r²SCAN+rVV10": "1.1e-1, 5.2e1, 5.7e4, 2.8e6", "PBEsol": "1.7e-1, 7.3e1, 7.3e4, 3.3e6", "RPBE": "2.2e1, 3.6e3, 1.2e6, 2.9e7", "fastest_over_slowest": "2.0e2, 69, 20, 10"}, "descending by exchange": {"prefactor": "1.6e12, 1.6e12, 1.6e12, 1.6e12 (assumed to be that for hopping on the terrace, so these rates may be tenfold off or more)", "r²SCAN+rVV10": "1.5e9, 6.1e9, 3.0e10, 7.2e10", "PBEsol": "1.3e8, 8.6e8, 7.4e9, 2.4e10", "RPBE": "8.0e8, 3.7e9, 2.1e10, 5.5e10", "fastest_over_slowest": "12, 7.1, 4, 3"}}, "sites_and_saddles_in_r²SCAN+rVV10": {"terrace site": {"nearest_neighbours_A": "2 Au at 2.57, 1 Au at 2.74, 1 Au at 2.91", "distance_beyond_the_edge's_row_A": -5.01, "height_over_the_edge's_row_A": 1.98, "most_displaced_atom_of_the_slab": "Au, by 0.30 Å", "adatom's_Bader_charge_e": -0.14, "adatom's_Hirshfeld_moment_muB": 0.0, "change_in_the_work_function_eV": -0.09, "atoms_around_the_adatom_A": "Pt 0.00 0.00 0.00; Au -1.68 0.55 -1.86; Au 1.68 0.55 -1.86; Au 0.00 -1.88 -2.00; Au 0.00 2.71 -1.06; Au 2.95 -1.92 -2.19; Au -2.95 -1.92 -2.19"}, "saddle on the terrace": {"energy_over_the_terrace_site_eV": 0.121, "nearest_neighbours_A": "2 Au at 2.57, 1 Au at 2.68", "distance_beyond_the_edge's_row_A": -3.78, "height_over_the_edge's_row_A": 2.0, "most_displaced_atom_of_the_slab": "Au, by 0.31 Å", "adatom's_Bader_charge_e": -0.14, "adatom's_Hirshfeld_moment_muB": 0.0, "change_in_the_work_function_eV": -0.1, "adatom's_rough_share_of_the_motion_along_the_path": 0.58, "atoms_around_the_adatom_A": "Pt 0.00 0.00 0.00; Au -1.23 -0.83 -2.09; Au 0.47 1.92 -1.65; Au 1.81 -0.71 -1.85; Au -2.46 1.63 -1.44; Au 0.35 -3.12 -2.39; Au 3.32 1.72 -1.54"}, "site at the brink": {"energy_over_the_terrace_site_eV": -0.225, "nearest_neighbours_A": "3 Au at 2.58", "distance_beyond_the_edge's_row_A": -0.61, "height_over_the_edge's_row_A": 1.91, "most_displaced_atom_of_the_slab": "Au, by 0.22 Å", "adatom's_Bader_charge_e": -0.16, "adatom's_Hirshfeld_moment_muB": 0.0, "change_in_the_work_function_eV": -0.08, "atoms_around_the_adatom_A": "Pt 0.00 0.00 0.00; Au 0.00 -1.56 -2.05; Au 1.60 1.08 -1.71; Au -1.60 1.08 -1.71; Au 2.90 -1.46 -2.03; Au -2.90 -1.46 -2.03"}, "saddle of the descent by a hop": {"energy_over_the_terrace_site_eV": 0.56, "nearest_neighbours_A": "2 Au at 2.51", "distance_beyond_the_edge's_row_A": 1.0, "height_over_the_edge's_row_A": 1.67, "most_displaced_atom_of_the_slab": "Au, by 0.24 Å", "adatom's_Bader_charge_e": -0.17, "adatom's_Hirshfeld_moment_muB": 0.0, "change_in_the_work_function_eV": 0.03, "adatom's_rough_share_of_the_motion_along_the_path": 0.9, "atoms_around_the_adatom_A": "Pt 0.00 0.00 0.00; Au 1.68 -0.67 -1.74; Au -1.67 -0.67 -1.74; Au 0.00 -3.01 -2.06; Au 0.00 0.91 -3.54; Au -2.93 -3.11 -2.10; Au 2.93 -3.11 -2.10; Au -2.92 0.92 -3.68; Au 2.92 0.92 -3.68"}, "saddle of the descent by exchange": {"energy_over_the_terrace_site_eV": -0.045, "nearest_neighbours_A": "1 Au at 2.54, 1 Au at 2.58, 1 Au at 2.73, 1 Au at 2.78", "distance_beyond_the_edge's_row_A": -0.76, "height_over_the_edge's_row_A": 1.58, "most_displaced_atom_of_the_slab": "Au, by 1.00 Å, with its neighbours 1 Pt at 2.54, 1 Au at 2.63, 1 Au at 2.71, 1 Au at 2.84 Å", "adatom's_Bader_charge_e": -0.15, "adatom's_Hirshfeld_moment_muB": 0.0, "change_in_the_work_function_eV": 0.01, "adatom's_rough_share_of_the_motion_along_the_path": 0.26}, "site at the step's foot": {"nearest_neighbours_A": "1 Au at 2.57, 2 Au at 2.71, 2 Au at 2.72", "distance_beyond_the_edge's_row_A": 2.35, "height_over_the_edge's_row_A": -0.28, "most_displaced_atom_of_the_slab": "Au, by 0.52 Å", "adatom's_Bader_charge_e": -0.14, "adatom's_Hirshfeld_moment_muB": 0.0, "change_in_the_work_function_eV": 0.05, "atoms_around_the_adatom_A": "Pt 0.00 0.00 0.00; Au 0.00 -0.97 -2.38; Au -1.47 -2.28 -0.06; Au 1.47 -2.28 -0.06; Au -1.47 1.73 -1.49; Au 1.47 1.73 -1.49; Au 2.91 -0.69 -1.96; Au -2.91 -0.69 -1.96"}, "saddle along the step's foot": {"energy_over_the_terrace_site_eV": -0.45, "nearest_neighbours_A": "1 Au at 2.58, 1 Au at 2.62, 2 Au at 2.70", "distance_beyond_the_edge's_row_A": 2.3, "height_over_the_edge's_row_A": -0.15, "most_displaced_atom_of_the_slab": "Au, by 0.34 Å", "adatom's_Bader_charge_e": -0.15, "adatom's_Hirshfeld_moment_muB": 0.0, "change_in_the_work_function_eV": 0.02, "adatom's_rough_share_of_the_motion_along_the_path": 0.73, "atoms_around_the_adatom_A": "Pt 0.00 0.00 0.00; Au 0.00 -2.58 -0.07; Au 0.00 1.87 -1.83; Au -1.49 -0.72 -2.14; Au 1.49 -0.72 -2.14; Au -2.88 -2.34 -0.21; Au 2.88 -2.34 -0.21; Au 2.91 1.75 -1.73; Au -2.91 1.75 -1.73"}, "rearranged structure": {"energy_over_the_terrace_site_eV": -1.41, "nearest_neighbours_A": "1 Au at 2.63, 2 Au at 2.68, 1 Au at 2.81, 2 Au at 2.84, 2 Au at 2.85", "distance_beyond_the_edge's_row_A": 3.29, "height_over_the_edge's_row_A": -1.97, "most_displaced_atom_of_the_slab": "Au, by 3.39 Å, with its neighbours 1 Au at 2.61, 1 Pt at 2.63, 1 Au at 2.72, 2 Au at 2.73, 1 Au at 2.74, 1 Au at 2.80, 1 Au at 2.81, 1 Au at 3.10 Å", "adatom's_Hirshfeld_moment_muB": 0.0, "change_in_the_work_function_eV": 0.12, "atoms_around_the_adatom_A": "Pt 0.00 0.00 0.00; Au -0.02 -2.43 -1.00; Au 1.46 2.24 0.28; Au -1.46 2.24 0.28; Au 0.00 1.58 -2.33; Au 1.51 -2.06 1.23; Au -1.52 -2.06 1.24; Au 2.84 -0.14 -0.20; Au -2.84 -0.14 -0.20; Au 1.48 -0.84 -2.76; Au -1.49 -0.84 -2.77; Au 2.91 1.63 -2.39; Au -2.92 1.63 -2.39"}}, "clean_surface": {"work_function_eV": {"r²SCAN+rVV10": 5.19, "PBEsol": 5.21, "RPBE": 4.96}}, "free_atom": {"moment_muB": {"r²SCAN+rVV10": 2.0, "PBEsol": 2.0, "RPBE": 2.0}, "has_fractional_occupations_in": ["PBEsol"]}, "notes_on_the_results": {"doubts": ["The search met a structure in which the atom has gone beneath the surface, or displaced or reacted with its atoms, and which is 0.32 eV lower in r²SCAN+rVV10 and 0.18 eV lower in PBEsol. So any barriers are those of a metastable adatom, and the barrier to that structure, which wasn't calculated, may be lower.", "At the rearranged structure an atom far from the adatom has moved by 1.9 Å, so its energy probably depends on the cell's size."]}, "run_times": ["r²SCAN+rVV10 relaxation of a bulk metal in the DFT code (1 atoms): 8 s on 8 vCPUs (AMD EPYC).", "r²SCAN+rVV10 relaxation of a clean slab (96 atoms): 1,033 s on 16 vCPUs (Intel Xeon).", "search for sites and paths on the learned potential PET-MAD-S v1.6.0 (97 atoms): 505 s on 8 vCPUs (AMD EPYC).", "r²SCAN+rVV10 single points that steer the search in the DFT code, 7 runs (97 atoms): 353 to 1,023 s each on 16 vCPUs (AMD EPYC, AMD EPYC 9755, Intel Xeon).", "single points that steer the search, in the DFT code, with no result as it ran out of memory: 572 s on 16 vCPUs (AMD EPYC).", "r²SCAN+rVV10 single points that steer the search in the DFT code (97 atoms): 506 s on 32 vCPUs (AMD EPYC 9755).", "search for sites and paths on the learned potential PET-MAD-S v1.6.0, corrected to the DFT points so far, 6 runs (97 atoms): 245 to 805 s each on 8 vCPUs (AMD EPYC, Intel Xeon).", "convergence of a site or saddle in the DFT code, with no result as it ran out of memory, 8 runs: 788 to 1,942 s each on 16 vCPUs (AMD EPYC, Intel Xeon).", "r²SCAN+rVV10 points that settle a minimum, and its search for lower states, in the DFT code, 4 runs (97 atoms): 757 to 1,466 s each on 32 vCPUs (AMD EPYC, Intel Xeon).", "r²SCAN+rVV10 points that settle a saddle, and its search for lower states, in the DFT code, 4 runs (97 atoms): 690 to 2,084 s each on 32 vCPUs (AMD EPYC, Intel Xeon).", "r²SCAN+rVV10 points that settle a saddle, and its search for lower states, in the DFT code (97 atoms): 1,091 s on 16 vCPUs (Intel Xeon).", "r²SCAN+rVV10 single point of a clean slab, with the search for lower states, in the DFT code (96 atoms): 2,625 s on 16 vCPUs (AMD EPYC 9755).", "r²SCAN+rVV10 states of a free atom in the DFT code (1 atoms): 323 s on 8 vCPUs (AMD EPYC).", "r²SCAN+rVV10 single points for the adatom's vibrations in the DFT code, 6 runs (97 atoms): 697 to 2,530 s each on 16 vCPUs (AMD EPYC).", "PBEsol relaxation of a bulk metal in the DFT code (1 atoms): 7 s on 8 vCPUs (AMD EPYC).", "PBEsol relaxation of a clean slab, 2 runs (96 atoms): 101 to 1,015 s each on 16 vCPUs (Intel Xeon, Intel Xeon 6975P-C).", "PBEsol single point of a clean slab, with the search for lower states, in the DFT code (96 atoms): 1,478 s on 16 vCPUs (Intel Xeon).", "PBEsol states of a free atom in the DFT code (1 atoms): 16 s on 8 vCPUs (AMD EPYC).", "PBEsol points that settle a minimum, and its search for lower states, in the DFT code, 5 runs (97 atoms): 416 to 1,329 s each on 16 vCPUs (AMD EPYC, Intel Xeon).", "PBEsol points that settle a saddle, and its search for lower states, in the DFT code, 4 runs (97 atoms): 380 to 650 s each on 16 vCPUs (AMD EPYC, Intel Xeon).", "PBEsol single points that steer the search in the DFT code, 2 runs (97 atoms): 127 to 205 s each on 16 vCPUs (AMD EPYC, Intel Xeon).", "RPBE relaxation of a bulk metal in the DFT code (1 atoms): 7 s on 8 vCPUs (AMD EPYC).", "RPBE relaxation of a clean slab, 2 runs (96 atoms): 78 to 1,030 s each on 16 vCPUs (AMD EPYC, Intel Xeon Platinum 8488C).", "RPBE single point of a clean slab, with the search for lower states, in the DFT code (96 atoms): 596 s on 16 vCPUs (Intel Xeon).", "RPBE states of a free atom in the DFT code (1 atoms): 24 s on 8 vCPUs (AMD EPYC).", "RPBE points that settle a minimum, and its search for lower states, in the DFT code, 3 runs (97 atoms): 356 to 630 s each on 16 vCPUs (AMD EPYC, Intel Xeon).", "RPBE points that settle a saddle, and its search for lower states, in the DFT code, 4 runs (97 atoms): 486 to 765 s each on 16 vCPUs (AMD EPYC)."]}